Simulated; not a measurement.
{"formula": "ZnP2", "space_group": "P4_32_12", "property": "point defect", "of": {"defect": "Zn vacancy"}, "method": {"name": "r²SCAN supercell at one k-point, searched from several starting structures in PBEsol, corrected for its size, and set against HSE06's band edges", "program": "VASP 6.6.1, with our DFT code for the band edges and the permittivity, and pydefect 0.10.1 for the correction", "known_error": "This sort of defect wasn't checked systematically, but donors' levels deeper than 0.1 eV were 0.4 eV from measured ones on average, and anion vacancies' 0.6 eV; formation energies were 0.5 eV off for Schottky and Frenkel pairs, nearly all in halides, and a like calculation of neutral oxygen vacancies was 0.8 eV off."}, "notes": ["Charges from +4 to −2 were calculated, in a supercell of 96 atoms whose images lie 10.1 Å apart. There, at one mean-value k-point, away from Γ, VASP relaxed 21 defect structures with PBEsol, and then, with r²SCAN, the best at each charge that the defect held. A relaxation stops, often at its first step in the second functional, once it is predicted to gain under 4 meV more in the first or 8 meV in the second, and that gain is counted. One that runs out of steps may have up to 50 meV left. The size correction (after Kumagai and Oba) uses a static permittivity of 9.5 to 10.2 by axis.", "Two or more of the vacancy's holes can bond the anions around it in many ways, and the search began from few of those. In our tests on cations' vacancies a wider one lowered some states by over 1 eV, and changed the stable charges of 25 of 38, mostly by adding a positive one low in the gap. So at the charges that hold that many holes the energy may be too high, and a stable charge or a level may be missing or wrong.", "The remaining notes are on the crystal's structure and ground state.", "The gap in r²SCAN is typically 20 to 30% too narrow, by our tests."], "caution": "Some of these results are doubtful; see the notes after them.", "values": {"host_band_gap_eV": 2.15, "stable_charges": [0, -1, -2], "further_charges_may_be_stable": true, "transition_levels": [{"charges": "0/-1", "above_valence_band_eV": null, "below_conduction_band_eV": null}, {"charges": "-1/-2", "above_valence_band_eV": 1.04, "below_conduction_band_eV": 1.11}], "formation_energy_with_fermi_level_at_valence_band_top_eV": {"+2": 3.26, "0": null, "-1": 3.14, "-2": 4.17}, "formation_energy_with_fermi_level_in_mid_gap_eV": 2.03, "growth_for_these_energies": {"favours_the_defect": "most", "chemical_potentials_from_elements_at_0_K_eV": {"Zn": -0.99}, "in_equilibrium_with": ["elemental P"]}, "opposite_growth": {"chemical_potentials_from_elements_at_0_K_eV": {"Zn": -0.2}, "in_equilibrium_with": ["solid Zn₃P₂ from the Materials Project"], "adds_to_formation_energy_eV": 0.8}, "unpaired_electrons": {"0": 2, "-1": 1, "-2": 0}, "capture_of_a_carrier": {"charge_before": -1, "captures": "electron", "zero_phonon_line_eV": 1.11, "relaxation_energy_eV": 0.14, "mean_phonon_energy_meV": 27, "huang_rhys_factor": 5.2, "classical_barrier_to_nonradiative_capture_eV": 1.67, "emission_peak_if_radiative_eV": 0.97, "emission_width_at_300_K_eV": 0.21}}, "structure": {"cell": {"a": 5.059, "c": 18.432}, "sites": [["Zn", "8b", 0.1374, 0.3457, 0.1991], ["P", "8b", 0.0087, 0.0178, 0.374], ["P", "8b", 0.1808, 0.6967, 0.441]], "relaxed_in": "r²SCAN", "starting_structure": "a measured one from the Crystallography Open Database"}, "ground_state": {"method": "r²SCAN", "program": "our DFT code", "energy_above_hull_meV_per_atom": 0, "magnetic_order": "none"}, "notes_on_the_results": {"notes": ["Aligned by the mean electrostatic potential, HSE06's valence-band top lies 0.30 eV below r²SCAN's, and its conduction-band bottom 0.20 eV above r²SCAN's, whose gap is 1.65 eV with the supercell's settings. Unless it is said below, a deep level stays put while those edges move, so its depth changes by that edge's shift.", "It isn't clear whether one of its orbitals shifts with a band edge from r²SCAN to HSE06, which leaves its donor level (between 1.79 and 2.15 eV below the conduction-band bottom) and its acceptor level (between 0.13 and 0.73 eV above the valence-band top) unsettled.", "At a charge of 0, with two unpaired electrons and 52% of the atoms' spin on three P, its 4 nearest P (at first 2.35 to 2.40 Å away) move by under 0.05 Å on average. At a charge of −1, with one unpaired electron and 50% of the atoms' spin on two P, its 4 nearest P (at first 2.35 to 2.40 Å away) move about 0.05 Å inwards. At a charge of −2, its 4 nearest P (at first 2.35 to 2.40 Å away) move about 0.1 Å inwards.", "At a charge of −1 the defect can capture an electron from the conduction-band bottom, which frees 1.11 eV. The atoms then move, by 1.9 amu^½ Å in mass-weighted distance, and give 0.14 eV to phonons, so the emission peaks at 0.97 eV. By the forces that set off that motion, the phonons' mean energy is 27 meV, and so the Huang–Rhys factor is 5.2. That makes the band 0.15 eV wide at half its height in the cold, and 0.21 eV at 300 K. The two states' parabolas cross 1.7 eV up, which is the classical barrier to capture without light. Any error in HSE06's gap passes into these energies. Stiff modes rule the phonons' mean energy, so the Huang–Rhys factor is a lower bound. In our tests in GaN, this method's emission peaks were 0.15 to 0.9 eV too low.", "These numbers aren't settled, and are only for information. With the Fermi level at the valence-band top, the formation energy came out at 2.95 eV at a charge of +1 and 2.40 eV at 0. Counted from the valence-band top, the runs put the level (0/−1) at 0.73 eV.", "With the Fermi level at the valence-band top, the formation energy is 3.56 eV at a charge of +3. By these runs that charge is never stable, and in a larger cell the defect may not keep it.", "With the Fermi level less than 0.06 eV below the conduction-band bottom its energy is below zero, so it would form until it had pushed the Fermi level back.", "At a charge of +2, where it isn't stable, the last carriers may be the band's own, which only so small a cell holds near the defect. Each charge's spin was chosen in PBEsol, at a k-point that splits degenerate levels, so a higher one may be the true one."]}, "run_times": {"this_property": ["Our DFT code, r²SCAN single point (24 atoms, 32 k-points): 16 s on 4 vCPUs (AMD EPYC).", "Our DFT code, HSE06 single point with band energies (24 atoms, 36 k-points, bands at 1 k-point): 2.8 min on 16 vCPUs (AMD EPYC).", "Our DFT code, r²SCAN single point with band energies (24 atoms, 36 k-points, bands at 4 k-points): 17 s on 4 vCPUs (AMD EPYC).", "Our DFT code, r²SCAN DFPT Γ-point phonons, permittivity and Born charges with their ground state (24 atoms, 32 k-points, further k-points of its own for the field's response): 2.4 min on 16 vCPUs (AMD EPYC).", "pydefect, finite-size charge corrections, 24 runs: 2 to 5 s each on 4 vCPUs, summing to 74 s.", "Its runs, timed or not, include those on the perfect crystal, and any on an element, but not those behind its hull of competing phases."]}}